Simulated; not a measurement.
{"formula": "FeGeOS", "space_group": "Pca2_1", "property": "Bader charges", "method": {"name": "r²SCAN, with Bader's analysis of the density", "program": "our DFT code", "known_error": "In our tests on over 100 crystals, our DFT code's and VASP's mean charges of an element differed by 0.01 e in the median, and by about 0.3 e at most, in perchlorates, where our DFT code's match a calculation with all the electrons."}, "notes": ["A Bader charge is not an oxidation state: in a salt it's usually smaller, and in an alloy it also counts how the atoms share the space.", "Our own script averages the atoms' charges, and gives any maximum of the density on a bond between two like atoms of a non-metal or metalloid to those atoms.", "The remaining notes are on the crystal's structure and ground state.", "r²SCAN can choose the wrong magnetic order, or give one to a crystal that really has none."], "caution": "The crystal's structure or ground state is in some doubt; see the notes after the results.", "structure": {"cell": {"a": 7.645, "b": 6.8, "c": 5.331}, "sites": [["Fe", "4a", 0.0912, 0.1419, 0], ["Ge", "4a", 0.1106, 0.6209, 0.1099], ["O", "4a", 0.032, 0.4106, 0.9079], ["S", "4a", 0.097, 0.1292, 0.4456]], "relaxed_in": "r²SCAN", "starting_structure": "a calculated one from the Open Quantum Materials Database"}, "values": {"mean_charges_e": {"Fe": 1.17, "Ge": 1.19, "O": -1.3, "S": -1.06}, "mean_basin_volumes_Å3": {"Fe": 12.1, "Ge": 18.8, "O": 13.9, "S": 24.5}}, "ground_state": {"method": "r²SCAN", "program": "our DFT code", "energy_above_hull_meV_per_atom": 203, "magnetic_order": "antiferromagnetic"}, "notes_on_the_results": {"notes": ["The remaining notes are on the crystal's structure and ground state.", "Another structure of this formula, one from OQMD in space group P2_12_12_1, lies 35 meV per atom below the crystal.", "In its magnetic order, a distortion shifts atoms by up to 0.01 Å, which is averaged out in the structure that is given.", "Without a U, the gap in r²SCAN of a compound with moments on an open d shell can be several times too narrow."]}, "run_times": {"this_property": ["Our DFT code, r²SCAN single point with Bader charges (32 atoms, 72 k-points, spin-polarised): 2.8 min on 16 vCPUs (Intel Xeon)."]}}